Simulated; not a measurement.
{"formula": "RaTa2O6", "space_group": "Pbam", "property": "electric field gradients and quadrupole couplings", "method": {"name": "r²SCAN", "program": "dft", "known_error": "In our tests on 74 crystals, 83 quadrupole couplings of various elements lay typically 10% from the measured ones, and within 25% four times in five, though small ones can be far off."}, "notes": ["The gradients are for atoms at rest. Vzz is the tensor's principal value of largest size. A coupling is the size of eQVzz/h, for the isotope's tabulated quadrupole moment Q (Stone, IAEA, INDC(NDS)-0833, 2021). A site's number counts its element's sites in the structure's order.", "Spin–orbit coupling is left out, which can move the gradients at and beside Ta. In our tests it moved some heavy elements' by next to nothing, and Bi's in Bi₂Se₃ by over half.", "We haven't compared a gradient at Ra with measurement, so the known error doesn't cover it.", "The remaining notes are on the crystal's structure and ground state.", "Nearly all the compounds of Ra from which the hull is built are copies of like elements' compounds, so a missing competing phase is likelier than usual.", "In a wide-gap oxide of Ti, V, Nb, Ta, Mo or W, the gap in r²SCAN is typically 0 to 15% below the measured edge of absorption, by our tests."], "values": {"sites": {"Ra": {"Vzz_1e21_V_per_m2": 28.5, "asymmetry": 0.14}, "Ta": {"Vzz_1e21_V_per_m2": 16.9, "asymmetry": 0.49, "isotope": "181Ta", "quadrupole_coupling_size_MHz": 1297, "highest_NQR_line_MHz": 271}, "O1": {"Vzz_1e21_V_per_m2": 2.24, "asymmetry": 0.78, "Vzz_axis": "along c (towards a neighbouring Ta)", "isotope": "17O", "quadrupole_coupling_size_MHz": 1.39, "highest_NQR_line_MHz": 0.381}, "O2": {"Vzz_1e21_V_per_m2": -3.15, "asymmetry": 0.62, "Vzz_axis": "along c", "isotope": "17O", "quadrupole_coupling_size_MHz": 1.95, "highest_NQR_line_MHz": 0.548}, "O3": {"Vzz_1e21_V_per_m2": 0.77, "asymmetry": 0.63, "Vzz_axis": "at 37° to its shortest bond (to Ta)", "isotope": "17O", "quadrupole_coupling_size_MHz": 0.476, "highest_NQR_line_MHz": 0.134}}}, "structure": {"cell": {"a": 6.213, "b": 10.467, "c": 3.933}, "sites": [["Ra", "2a", 0, 0, 0], ["Ta", "4h", 0.0471, 0.3496, 0.5], ["O", "4g", 0.0788, 0.3442, 0], ["O", "4h", 0.1291, 0.7997, 0.5], ["O", "4h", 0.1913, 0.5337, 0.5]], "relaxed_in": "r²SCAN", "starting_structure": "a guess, made by putting other elements into another crystal's structure, with its cell estimated from like compounds, by learned potentials and a fit to DFT's volumes"}, "ground_state": {"method": "r²SCAN", "program": "dft", "energy_above_hull_meV_per_atom": 0, "magnetic_order": "none"}, "notes_on_the_results": {"notes": ["By Löwdin's projections, O1's p orbital along the axis of Vzz holds 1.61 electrons, and the two across it 1.68 each on average; O2's p orbital along the axis of Vzz holds 1.69 electrons, and the two across it 1.63 each on average; O3's p orbital along the axis of Vzz holds 1.64 electrons, and the two across it 1.66 each on average. These counts move charge from anions to cations, so they compare only between sites with like neighbours, and to about 0.03 electron. In our tests an imbalance of under 0.2 electron followed the gradient poorly.", "The remaining notes are on the crystal's structure and ground state.", "The crystal's relaxation began in space group P2_1/c with 18 atoms in the primitive cell, and ended within 0.03 Å of the higher symmetry of space group Pbam."]}, "run_times": {"this_property": ["r²SCAN single point with electric field gradients (18 atoms, 144 k-points): 37 s on 4 vCPUs (Intel Xeon).", "r²SCAN single point (18 atoms, 144 k-points): 55 s on 4 vCPUs (Intel Xeon).", "Together these used 6.1 vCPU-minutes."]}}